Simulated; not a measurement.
{"formula": "K2MgPu2Se6", "space_group": "C2/m", "property": "effective masses", "method": {"name": "r²SCAN+rVV10 without spin–orbit coupling or phonons, as the bare bands' conductivity masses, averaged over each edge's carriers at 300 K", "program": "The DFT code and BoltzTraP2 26.3.1", "known_error": "We have no test on magnets or on bands as narrow as its electrons', whose masses depend strongly on the functional, and whose real carriers often hop as small polarons."}, "notes": ["A carrier's mass is the harmonic mean over directions.", "The distance to the next band is the least at one k-point, among the states within 0.1 eV of the edge.", "A density-of-states mass is that of one band with both spins which would hold as many carriers.", "The moments are held in their order, which a real crystal may have lost at 300 K. Another order, even of nearly the same energy, can halve or double a heavy mass.", "Values are capped at 50 mₑ. A heavier mass is only rough, and the interpolation's noise can make it far too light.", "In reality an actinide's 5f bands are much changed by spin–orbit coupling and by correlation, which are left out, so the figures for any edge that is made of them are only a rough guide.", "Coordinates of k are in the reciprocal axes of the conventional cell.", "The remaining notes are on the crystal's structure and ground state.", "A partly filled 5f shell has several states in r²SCAN, and a calculation can end in one that is up to 0.1 eV per atom above the lowest, with another gap and another ranking of the magnetic orders.", "r²SCAN puts the filled 5f levels of plutonium too high and the empty ones too low, so the real gap may be much wider than r²SCAN's.", "With spin–orbit coupling a gap in r²SCAN+rVV10 is usually too narrow, so it needn't be nearer the real one than the gap without.", "r²SCAN+rVV10 can choose the wrong magnetic order, or give one to a crystal that really has none."], "caution": "Some of these results are doubtful; see the notes after them.", "structure": {"cell": {"a": 7.158, "b": 12.136, "c": 7.988, "beta": 106.51}, "sites": [["K", "4g", 0, 0.1668, 0], ["Mg", "2c", 0, 0, 0.5], ["Pu", "4h", 0, 0.3339, 0.5], ["Se", "4i", 0.2606, 0, 0.2999], ["Se", "8j", 0.2326, 0.1663, 0.6997]], "relaxed_in": "r²SCAN+rVV10", "starting_structure": "a calculated one from the Alexandria database"}, "values": {"electron_mass_mₑ": 15, "electron_masses_by_direction_mₑ": {"along b": 9.1, "along a": 11, "normal to the ab plane": "over 50"}, "electron_density_of_states_mass_mₑ": 13, "effective_density_of_conduction_states_at_300_K_per_cm3": 1.2e+21, "conduction_bottom_at": "zone-boundary point k = (0, 0, 0.5)", "distance_to_the_next_conduction_band_of_its_spin_eV": 0.0, "distance_to_the_conduction_bottom_of_the_other_spin_eV": 1.39, "hole_mass_mₑ": 2.9, "hole_masses_by_direction_mₑ": {"at 4° from a": 1.4, "along b": 4.1, "at 4° from the normal to the ab plane": 14}, "hole_density_of_states_mass_mₑ": 2.2, "effective_density_of_valence_states_at_300_K_per_cm3": 8.1e+19, "valence_top_at": "Γ", "distance_to_the_next_valence_band_of_its_spin_eV": 0.21, "distance_to_the_valence_top_of_the_other_spin_eV": 0.49}, "ground_state": {"method": "r²SCAN+rVV10", "program": "dft", "energy_above_hull_meV_per_atom": 60, "magnetic_order": "ferromagnetic", "kind_of_order_is_decided_in_this_method": false}, "notes_on_the_results": {"notes": ["The conduction band comes within 0.02 eV of its bottom at Γ too.", "Electrons, whose edge lies at the zone-boundary point k = (0, 0, 0.5): 9.12 mₑ along b, 11.1 along a and 300 normal to the ab plane, with a harmonic mean of 14.8. Their band comes within 0.02 eV of that edge at Γ, where the gap counts as direct. Their density-of-states mass, that of one band with both spins which would hold as many carriers as all their valleys do, is 13.0 mₑ. At the edge's own wavevector, the next band of its spin lies 0.02 eV higher. Among the states within 0.1 eV of the edge, that vertical distance falls to zero. The other spin's edge lies about 1.39 eV higher.", "The gap of these bands, 0.48 eV, is well under HSE06's, 1.32, so their edges may be other states than the real ones, or have other shapes.", "The remaining notes are on the crystal's structure and ground state.", "The ground state's moments on plutonium are the spins alone, without the orbital moments that spin–orbit coupling brings. The real moments on plutonium, and their order, may be quite different, or they may vanish.", "The magnetic order is undecided, since the lowest states are too close to rank with confidence."]}, "run_times": {"this_property": ["r²SCAN+rVV10 single point with band energies, 5 runs (11 atoms, 144 k-points, spin-polarised): from 95 s (bands at 53 k-points) to 3.8 min (bands at 320 k-points) on 16 vCPUs, summing to 12 min.", "BoltzTraP2, band interpolation and Boltzmann transport (11 atoms, 10 bands, 574 irreducible k-points): 8 s on 4 vCPUs (Intel Xeon).", "Together these used 3.3 vCPU-hours."]}}